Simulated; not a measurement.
{"formula": "Nd2MgTiO6", "space_group": "P2_1/c", "property": "effective masses", "method": {"name": "r²SCAN without spin–orbit coupling or phonons, as the bare bands' conductivity masses, averaged over each edge's carriers at 300 K", "program": "Our DFT code and BoltzTraP2 26.3.1"}, "notes": ["A carrier's mass is the harmonic mean over directions.", "The distance to the next band is the least at one k-point, among the states within 0.1 eV of the edge.", "Real 4f levels, which are left out, can lie within the gap, and then take the place of a band edge.", "Coordinates of k are in the reciprocal axes of the conventional cell.", "The remaining notes are on the crystal's structure and ground state.", "Nd is calculated as trivalent, with its 4f electrons held in the core, so their moment and levels are left out. Its PAW file is pslibrary's, regenerated with an added f projector that was set by agreement with VASP.", "The gap in r²SCAN is usually too narrow, but the 4f levels that are left out, above all Pr's and Tb's, can really lie inside a wide gap, and make the real one narrower still."], "caution": "Some of these results are doubtful; see the notes after them.", "values": {"electron_mass_mₑ": 3.4, "electron_masses_by_direction_mₑ": {"along b": 1.9, "at 8° from c": 3.9, "at 8° from the normal to the bc plane": 9.2}, "electron_density_of_states_mass_mₑ": 3.9, "effective_density_of_conduction_states_at_300_K_per_cm3": 2e+20, "conduction_bottom_at": "zone-boundary point k = (0.5, 0, 0)", "distance_to_the_next_conduction_band_eV": 0.0, "hole_mass_mₑ": 3.5, "hole_masses_by_direction_mₑ": {"at 8° from the normal to the ab plane": 2.9, "along b": 3.4, "at 8° from a": 4.5}, "hole_density_of_states_mass_mₑ": 6.3, "effective_density_of_valence_states_at_300_K_per_cm3": 4e+20, "valence_top_at": "Γ", "distance_to_the_next_valence_band_eV": 0.0}, "structure": {"cell": {"a": 5.462, "b": 5.613, "c": 9.507, "beta": 125.05}, "sites": [["Nd", "4e", 0.2374, 0.051, 0.7493], ["Mg", "2a", 0, 0, 0], ["Ti", "2d", 0.5, 0, 0.5], ["O", "4e", 0.1683, 0.1997, 0.4545], ["O", "4e", 0.2527, 0.7137, 0.4516], ["O", "4e", 0.345, 0.0254, 0.2567]], "relaxed_in": "r²SCAN", "starting_structure": "a calculated one from the Open Quantum Materials Database"}, "ground_state": {"method": "r²SCAN", "program": "our DFT code", "energy_above_hull_meV_per_atom": 0, "magnetic_order_without_4f_moments": "none"}, "notes_on_the_results": {"notes": ["Two bands meet at the valence top."], "on_the_method": {"known_error": "We have no test on bands as narrow as its electrons' and holes', whose masses depend strongly on the functional, and whose real carriers often hop as small polarons."}}, "run_times": {"this_property": ["Our DFT code, r²SCAN single point with band energies, 5 runs (20 atoms, 36 k-points): from 9 s (bands at 67 k-points) to 21 s (bands at 320 k-points) on 16 vCPUs (AMD EPYC), summing to 86 s.", "Our DFT code, r²SCAN single point with band energies (20 atoms, 36 k-points, bands at 28 k-points): 13 s on 4 vCPUs (AMD EPYC).", "BoltzTraP2, band interpolation and Boltzmann transport (20 atoms, 13 bands, 598 irreducible k-points): 35 s on 4 vCPUs (AMD EPYC).", "Together these used 26 vCPU-minutes."]}}